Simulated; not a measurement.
{"formula": "Mo3Rh3Pd2", "space_group": "Immm", "property": "electric field gradients and quadrupole couplings", "method": {"name": "r²SCAN", "program": "our DFT code", "known_error": "In our tests on 74 crystals, 83 quadrupole couplings of various elements lay typically 10% from the measured ones, and within 25% four times in five, though small ones can be far off."}, "notes": ["The gradients are for atoms at rest. Vzz is the tensor's principal value of largest size. A coupling is the size of eQVzz/h, for the isotope's tabulated quadrupole moment Q (Stone, IAEA, INDC(NDS)-0833, 2021). A site's number counts its element's sites in the structure's order.", "The gradient at Pd is what is left of large parts that cancel. In our repeats of gradients over 0.3 × 10²¹ V/m² that passed our other checks, our DFT code's and VASP's sizes differed by over a quarter at 3 of 36 sites of Pd and 12 of 55 of Pt."], "caution": "Some of these results are doubtful; see the notes after them.", "structure": {"cell": {"a": 3.844, "b": 3.863, "c": 15.691}, "sites": [["Mo", "2a", 0, 0, 0], ["Mo", "4j", 0.5, 0, 0.1231], ["Rh", "2c", 0.5, 0.5, 0], ["Rh", "4j", 0.5, 0, 0.3803], ["Pd", "4i", 0, 0, 0.251]], "relaxed_in": "r²SCAN", "starting_structure": "a calculated one from the Alexandria database"}, "values": {"sites": {"Mo1": {"Vzz_1e21_V_per_m2": 1.1, "asymmetry": 0.79, "Vzz_axis": "along a", "isotope": "95Mo", "quadrupole_coupling_size_MHz": 0.585, "highest_NQR_line_MHz": 0.16}, "Mo2": {"Vzz_1e21_V_per_m2": 1.23, "asymmetry": 0.83, "Vzz_axis": "along c", "isotope": "95Mo", "quadrupole_coupling_size_MHz": 0.652, "highest_NQR_line_MHz": 0.177}, "Rh1": {"Vzz_1e21_V_per_m2": 1.68, "asymmetry": 0.92}, "Rh2": {"Vzz_1e21_V_per_m2": 3.65, "asymmetry": 0.25}, "Pd": {"Vzz_1e21_V_per_m2": -1.8, "asymmetry": 0.96, "isotope": "105Pd", "quadrupole_coupling_size_MHz": 28.8, "highest_NQR_line_MHz": 7.65}}}, "ground_state": {"method": "r²SCAN", "program": "our DFT code", "energy_above_hull_meV_per_atom": 62, "magnetic_order": "none"}, "notes_on_the_results": {"notes": ["At Mo1, a coarser mesh of k-points changes the gradient by 8%.", "By Löwdin's projections, Mo1's d orbitals hold 5.20 electrons, and dxy + dx²−y² − (dxz + dyz)/2 − dz² is −0.09, with z along the axis of Vzz; Mo2's d orbitals hold 5.17 electrons, and dxy + dx²−y² − (dxz + dyz)/2 − dz² is +0.04, with z along the axis of Vzz. These counts move charge from anions to cations, so they compare only between sites with like neighbours, and to about 0.03 electron. A positive imbalance makes Vzz more positive, but uneven p orbitals, which aren't counted, often outweigh it.", "At Rh1, Rh2 and Pd, a coarser mesh of k-points may change the gradient by up to a quarter, or by 0.04 × 10²¹ V/m² where it is small.", "Where the asymmetry is near 1, Vzz's sign and axis say little."]}, "run_times": {"this_property": ["Our DFT code, r²SCAN single point with electric field gradients, 2 runs (8 atoms): 14 s (1,600 k-points) and 30 s (3,456 k-points) on 16 vCPUs (AMD EPYC).", "Our DFT code, r²SCAN single point (8 atoms, 800 k-points): 37 s on 4 vCPUs (AMD EPYC).", "Together these used 14 vCPU-minutes."]}}